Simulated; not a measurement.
{"formula": "Lu15ScO24", "space_group": "C2", "property": "relaxed structure and formation energy", "method": {"name": "r²SCAN", "program": "dft", "known_error": "On oxides and halides in our tests, it missed measured formation enthalpies by 0.07 eV per atom and volumes by 1% on average. Its competing phases and elements may have used any of our builds. Put on one zero, their energies agreed within 0.13 meV per atom in nine of ten, but about one magnetic run in fifty ended in another state."}, "notes": ["A learned potential took the relaxation's first steps, and DFT finished it. No distortion of lower symmetry was looked for, except any that an order of spins or orbitals brings, so the crystal may be unstable against one.", "The hull is built from a list of measured and predicted phases of these elements, in the same method. Most of those were relaxed by a learned potential and then loosely by DFT, which in a few left the potential's cell as it was.", "In our tests the cohesive energies of 22 transition metals missed by 0.4 eV per atom on average, and a compound carries its elements' errors in proportion.", "A label such as Lu1 counts that element's sites, in the structure's order.", "The formation energy is relative to hcp Lu (ferromagnetic in r²SCAN, unlike the real metal; the moments lower that metal by about 25 meV per Lu atom), hcp Sc (ferromagnetic in r²SCAN, unlike the real metal; the moments lower that metal by about 40 meV per Sc atom) and O₂ molecules.", "Our list of phases has no other structure of this formula, so none was compared.", "The gap in r²SCAN is typically 20 to 30% too narrow, by our tests."], "values": {"formation_energy_eV_per_atom": -3.856, "energy_above_hull_meV_per_atom": 4, "cohesive_energy_eV_per_atom": 7.28, "band_gap_eV": 4.16, "gap_is_direct": true, "least_direct_gap_eV": 4.16, "density_g_per_cm3": 9.21, "volume_Å3_per_atom": 13.77, "magnetic_order": "none", "dimensions_of_bonding": 3, "is_polar": true, "nearest_neighbours_Å": {"Sc–O": 2.12, "Lu–O": 2.18}, "neighbours": {"Lu1, Lu2, Lu3, Lu4, Lu5, Lu6, Lu7, Lu8 and Lu9": "6 O at 2.18 to 2.30 Å", "Sc": "6 O (2 at 2.12, 2 at 2.14 and 2 at 2.22 Å)", "O1 and O5": "1 Sc at 2.12 to 2.14 Å and 3 Lu at 2.20 to 2.29 Å", "O2, O3, O4, O6, O7, O8, O10, O11 and O12": "4 Lu at 2.18 to 2.30 Å", "O9": "3 Lu (1 at 2.18 and 2 at 2.21 Å) and 1 Sc at 2.22 Å"}, "shortest_distances_of_other_pairs_Å": {"Lu–Sc": 3.39, "Lu–Lu": 3.39}, "lowest_mixture_of_other_formulas": [{"formula": "Lu2O3", "space_group": "Ia-3", "share_of_atoms": 0.75, "formation_energy_eV_per_atom": -3.86, "structure_is_from": "the Materials Project"}, {"formula": "Lu3ScO6", "space_group": "R-3", "share_of_atoms": 0.25, "formation_energy_eV_per_atom": -3.86, "structure_is_by_analogy": true}], "energy_above_that_mixture_meV_per_atom": 4}, "structure": {"cell": {"a": 14.585, "b": 10.322, "c": 10.327, "beta": 134.9}, "sites": [["Lu", "2a", 0, -0.0006, 0], ["Lu", "2a", 0, 0.5, 0], ["Lu", "2b", 0, 0.0658, 0.5], ["Lu", "4c", 0.0004, 0.7814, 0.7491], ["Lu", "4c", 0.0014, 0.2846, 0.75], ["Lu", "4c", 0.2157, 0.5337, 0.4672], ["Lu", "4c", 0.2178, 0.0324, 0.9685], ["Lu", "4c", 0.2488, 0.2844, 0.7155], ["Lu", "4c", 0.249, 0.7815, 0.781], ["Sc", "2b", 0, 0.5666, 0.5], ["O", "4c", 0.0938, 0.4173, 0.4893], ["O", "4c", 0.0978, 0.1533, 0.9892], ["O", "4c", 0.0979, 0.6531, 0.2063], ["O", "4c", 0.0978, 0.9123, 0.706], ["O", "4c", 0.1269, 0.6364, 0.7748], ["O", "4c", 0.1298, 0.1429, 0.4767], ["O", "4c", 0.1302, 0.4245, 0.9788], ["O", "4c", 0.1303, 0.9246, 0.2834], ["O", "4c", 0.1376, 0.6837, 0.5202], ["O", "4c", 0.1416, 0.8794, 0.0211], ["O", "4c", 0.1427, 0.1847, 0.7629], ["O", "4c", 0.1426, 0.3797, 0.2645]], "relaxed_in": "r²SCAN", "before_relaxation": {"source": "a guess, made by putting other elements into another crystal's structure, and relaxing or resizing it with learned potentials", "space_group": "C2", "cell": {"a": 14.563, "b": 10.305, "c": 10.306, "beta": 134.95}, "sites": [["Lu", "2a", 0, 0, 0], ["Lu", "2a", 0, 0.5005, 0], ["Lu", "2b", 0, 0.0658, 0.5], ["Lu", "4c", 0.0002, 0.7818, 0.7488], ["Lu", "4c", 0.0018, 0.285, 0.7502], ["Lu", "4c", 0.2158, 0.5341, 0.4676], ["Lu", "4c", 0.218, 0.0324, 0.969], ["Lu", "4c", 0.2488, 0.2845, 0.7156], ["Lu", "4c", 0.249, 0.7819, 0.7806], ["Sc", "2b", 0, 0.5671, 0.5], ["O", "4c", 0.0935, 0.4177, 0.4894], ["O", "4c", 0.098, 0.1533, 0.9896], ["O", "4c", 0.0979, 0.6531, 0.2061], ["O", "4c", 0.0976, 0.9127, 0.7058], ["O", "4c", 0.1268, 0.6365, 0.7749], ["O", "4c", 0.1297, 0.1429, 0.4765], ["O", "4c", 0.1305, 0.4249, 0.9797], ["O", "4c", 0.1307, 0.9249, 0.2835], ["O", "4c", 0.1378, 0.6839, 0.5206], ["O", "4c", 0.1413, 0.8793, 0.0211], ["O", "4c", 0.1434, 0.1845, 0.7635], ["O", "4c", 0.1426, 0.3798, 0.2648]]}}, "notes_on_the_results": {"notes": ["Through its 6 O, each Lu shares edges with 5 to 6 Lu and 0 to 1 Sc, and corners with 5 to 6 Lu (Lu–O–Lu 122 to 127°) and 0 to 1 Sc. Through its 6 O, Sc shares edges with 6 Lu, and corners with 6 Lu.", "The relaxed crystal is itself among the listed phases, one built by analogy with a form of TmY₁₅O₂₄.", "No moments survive from a start with parallel spins.", "The band gap is direct, at Γ."]}, "run_times": {"relaxation_and_ground_state": ["The learned potential PET-MAD, first guess at the structure, which DFT may not use (40 atoms): 13 s on 4 vCPUs (Intel Xeon).", "r²SCAN single point, 2 runs (40 atoms): 35 s (24 k-points, spin-polarised) and 39 s (72 k-points) on 16 vCPUs (AMD EPYC).", "r²SCAN relaxation (40 atoms, 24 k-points, 5 steps): 31 s on 16 vCPUs (AMD EPYC).", "r²SCAN single point with band energies, 2 runs (40 atoms, 24 k-points): 30 s (bands at 5 k-points) and 71 s (bands at 68 k-points) on 16 vCPUs (AMD EPYC).", "Together these used 56 vCPU-minutes."]}}